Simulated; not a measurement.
{"formula": "Mg2Pb", "space_group": "Fm-3m", "property": "sound speeds, the Debye temperature, and rough estimates of the thermal conductivity", "method": {"name": "Christoffel's equation for sound, starting from the crystal as relaxed in r²SCAN", "program": "VASP 6.6.1", "run_in": "r²SCAN", "by_quantity": ["Debye temperature, longitudinal speed of sound, transverse speed of sound: r²SCAN, from the elastic constants"], "in_general": "The elastic constants, from strained cells in the ground state's own method, give the speeds and the Debye temperature. Cahill's model gives the conductivity of a glass, and Slack's formula a rough one for the crystal, with no scattering calculated and the anharmonicity guessed from Poisson's ratio. In our test on 51 measured crystals, with r²SCAN's elastic constants, Slack's was typically off by a factor of 2.6, either way. The ground state's own program gives the stresses. Our own scripts fit the elastic constants to them, and apply the published formulas."}, "structure": {"cell": {"a": 6.813}, "sites": [["Mg", "8c", 0.25, 0.25, 0.25], ["Pb", "4a", 0, 0, 0]], "relaxed_in": "r²SCAN", "starting_structure": "a measured one from the Crystallography Open Database"}, "values": {"longitudinal_sound_speed_of_a_polycrystal_in_km/s": 4.03, "shear_sound_speed_of_a_polycrystal_in_km/s": 2.49, "Debye_mean_of_the_sound_speeds_in_km/s": 2.74, "highest_sound_speed_in_any_direction_in_km/s": 4.14, "lowest_sound_speed_in_any_direction_in_km/s": 2.31, "acoustic_impedance_of_a_polycrystal_in_MRayl": 21.7, "Debye_temperature_from_the_elastic_constants_in_K": 274, "least_lattice_thermal_conductivity_at_300_K_by_Cahill's_model_in_W/(m_K)": 0.54, "lattice_thermal_conductivity_at_300_K_by_Slack's_formula_in_W/(m_K)": 17.6}, "notes_on_the_results": {"notes": ["Sound, from the elastic constants by VASP's r²SCAN: in a polycrystal 4.03 km/s lengthwise and 2.49 in shear, from a bulk modulus of 43.0 GPa, a shear modulus of 33.3 GPa and a density of 5.37 g/cm³. Its acoustic impedance is 21.7 MRayl.", "The three waves' speeds in km/s are 3.88, 2.62 and 2.62 along a. Over all directions they range from 2.31 to 4.14.", "Debye temperature: 274 K, from a mean speed of 2.74 km/s, which is over the single crystal's directions and weights the slowest waves most.", "Cahill's model gives 0.54 W/(m K) at 300 K for the conductivity that its lattice would have as a glass, which is roughly the least that it could have.", "Slack's formula gives 18 W/(m K) at 300 K, for 3 atoms in the primitive cell and a Grüneisen parameter of 1.26, which is only guessed from Poisson's ratio, 0.19. No scattering of phonons was calculated."]}, "run_times": {"this_calculation": ["The learned potential PET-OMat, finite-difference Hessian to precondition DFT's relaxation, 2 runs (3 atoms): 6 to 7 s each on 4 vCPUs (AMD EPYC).", "VASP, r²SCAN relaxation in a fixed cell for the elastic constants, 2 runs (3 atoms, 15×15×15 k-mesh): 3.7 min (2 steps) and 7.3 min (3 steps) on 16 vCPUs (AMD EPYC).", "Together these used 3.0 vCPU-hours."]}}